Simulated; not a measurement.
{"formula": "LaIrSb", "space_group": "I4_1md", "property": "Mössbauer parameters", "of": {"nucleus": "121Sb"}, "method": {"name": "r²SCAN+rVV10", "program": "dft", "known_error": "In our tests its isomer shifts missed 16 measured ones by 0.5 mm/s on average, and its quadrupole couplings missed 83 measured ones of various elements, three of them Sb's, by 10% in the median."}, "notes": ["The parameters are for atoms at rest. Velocities are for the γ ray of 37.13 keV. The coupling is eQVzz, for the ground level's tabulated quadrupole moment Q of −543 mb (Stone, IAEA, INDC(NDS)-0833, 2021).", "The isomer shift is against InSb, from the density at the nucleus by a straight line that is fitted to the measured shifts of 16 sites. In our tests that line put InSb itself at +0.47 mm/s, and not at zero. How well it ranks similar crystals hasn't been tested.", "Spin–orbit coupling is left out, which can move the gradients at and beside Ir and Sb. In our tests it moved some heavy elements' by next to nothing, and Bi's in Bi₂Se₃ by over half."], "caution": "The crystal's structure or ground state is in some doubt; see the notes after the results.", "structure": {"cell": {"a": 4.266, "c": 16.421}, "sites": [["La", "4a", 0, 0, 0], ["Ir", "4a", 0, 0, 0.4331], ["Sb", "4a", 0, 0, 0.591]], "relaxed_in": "r²SCAN+rVV10", "starting_structure": "a calculated one from the Alexandria database"}, "values": {"sites": {"Sb": {"isomer_shift_mm_per_s": 2.16, "quadrupole_coupling_mm_per_s": -0.97, "Vzz_1e21_V_per_m2": 2.2, "asymmetry": 0.61, "Vzz_axis": "at right angles to c"}}}, "ground_state": {"method": "r²SCAN+rVV10", "program": "dft", "energy_above_hull_meV_per_atom": 69, "magnetic_order": "none"}, "notes_on_the_results": {"notes": ["By Löwdin's projections, Sb's valence shell holds 1.50 s and 3.60 p electrons, of which the p orbital along the axis of Vzz holds 1.17 electrons, and the two across it 1.21 each on average. These counts move charge from anions to cations, so they compare only between sites with like neighbours, and to about 0.03 electron. In our tests an imbalance of under 0.2 electron followed the gradient poorly. In a few test crystals an s electron was worth about −19 mm/s of shift, and a p electron +1.", "The remaining notes are on the crystal's structure and ground state.", "Another structure of this formula, one from the Materials Project in space group Pnma, lies 35 meV per atom below the crystal."]}, "run_times": {"this_property": ["r²SCAN+rVV10 single point with electric field gradients, 2 runs (6 atoms): 16 s (1,600 k-points) and 21 s (2,700 k-points) on 16 vCPUs (Intel Xeon).", "r²SCAN+rVV10 single point (6 atoms, 576 k-points): 37 s on 4 vCPUs (Intel Xeon).", "Together these used 12 vCPU-minutes."]}}